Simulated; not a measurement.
{"step": "NH2* + NH* → NH3* + N*", "face": "Co(0001)", "about": "Part of a network of reactions for the thermal atomic layer deposition of Co on itself. The slab was cut from the crystal at rev-vdW-DF2's lattice (a = 2.478, c = 4.003 Å), and is 6.0 Å thick, with its lowest 50% of atoms held. It's a magnet in rev-vdW-DF2, with up to 1.7 μB on an atom, and the learned potentials that proposed its structures take no spin. In rev-vdW-DF2's tests of this slab with Cl, CO and an adatom, a finer k-mesh than the energies' moved an energy of adsorption by up to 0.02 eV (1.2%), a wider cell (where the site was the same) by 0.01 eV (0.7%), and more held layers by 0.02 eV (0.9%), where the percentages are of those energies' mean size. r²SCAN+rVV10 makes the clean slab a stronger magnet than rev-vdW-DF2 does (1.80 μB an atom against 1.67), and can stand apart on it: counted from CH₄ and H₂, it puts a C atom 0.67 eV higher, against at most 0.13 on the pure metals without spin.", "method": "Plane-wave PAW DFT in our DFT code. rev-vdW-DF2 made the structures and vibrations, from starts that learned potentials proposed, and r²SCAN+rVV10, optB88-vdW and RPBE are single points on those structures. optB88-vdW is close kin to rev-vdW-DF2, so their agreement shows little, and RPBE has no dispersion, so it binds large fragments too weakly. A star marks what is adsorbed. Each fragment is alone in its cell on a clean face, where a film that grows is crowded and rough. Energies are electronic, with no zero-point energy unless they say so. The slab is Co64, with its lowest 32 atoms held, in a cell of 0.85 nm² by 22.5 Å, with a dipole correction. Its k-mesh is 2×2 shifted for structures and 3×3 shifted for energies, which are extrapolated from a Gaussian smearing of 0.2 eV. Each energy had a search for lower electronic states. rev-vdW-DF2's also tested for a magnet, and the other methods have spin only where it found one. Wavenumbers are with the slab held still, so by the reduced mass the stretch of a bond to one of its atoms is too low, by up to about half where that atom is much the lighter. Reactants and products are each at their lowest found, and apart, from runs that aren't among those timed here. Atoms count as bonded within 1.22 times the sum of their covalent radii plus 0.1 Å, and hollows of different stacking aren't told apart.", "search": "The learned potential PET-MAD began 18 scans and 40 guesses with the bonds half made, and refined the lowest, which it also tried at 24 other places. Another learned potential climbed from 32 copies of the lowest tops. DFT tried 2 of the lowest paths, and a lower one may exist. Moves between sites and conformers are taken to be faster than the step. One calculator jumped between all these structures, which is the likely cause of any warning on its trajectory's energy.", "known_errors": ["Against 15 barriers of small molecules on Ru, Rh, Ir and NiAl, derived from measurements (three are those of functionals that match molecular beams, one of them RPBE), the mean absolute error was 0.41 eV (46% of the mean size) in rev-vdW-DF2, 0.50 (55%) in r²SCAN+rVV10, 0.35 (39%) in optB88-vdW and 0.16 (18%) in RPBE. On average rev-vdW-DF2 put the 7 from the gas 0.56 eV (77%) too low, the 5 splittings on the surface 0.29 eV (31%) too low and the 3 recombinations 0.28 eV (22%) too high. In rev-vdW-DF2, 29 differences between them of over 0.2 eV (0.87 on average) were 58% off, and 86% had the right sign. So rev-vdW-DF2 missed our pass mark (0.2 eV and 25%, with differences under 50% off and 85% right in sign). RPBE met it. Trends between faces are barely tested. No measured case had a halogen, a precursor or a large ligand, or was on Mo or a silicide.", "A random 162 steps were searched again on PET-MAD alone, about three times as hard and from another seed. In rev-vdW-DF2 its top was over 0.1 eV lower (about 14% of a typical barrier) in 24, and that much higher in 11. Only 10 of the lower ones were converged saddles that lead to the products, and those were at most 0.5 eV lower.", "As a test of the program alone, VASP made r²SCAN+rVV10 single points on the same structures for 1099 steps of smaller fragments without spin. Its barriers differed from our DFT code's by a mean 0.004 eV (0.6% of their mean size), and by at most 0.03."], "outcome": "The top is a saddle that was converged on DFT's forces, with a negative curvature along its mode. DFT relaxations from its two sides gave the structures before and after it. Those could stop at 0.05 eV/Å, so either may be a shelf and no true minimum.", "top_above_the_reactants_eV": {"rev-vdW-DF2": 1.18, "r²SCAN+rVV10": 1.43, "optB88-vdW": 1.18, "RPBE": 1.15, "range": "0.28 eV, 23% of their mean size (0.25 eV without RPBE)"}, "reaction_energy_eV": {"rev-vdW-DF2": 0.14, "r²SCAN+rVV10": 0.57, "optB88-vdW": 0.14, "RPBE": 0.08, "range": "0.49 eV, 211% of their mean size (0.43 eV without RPBE)", "signs": "agree"}, "rates": {"about": "By transition-state theory, at kT/h over the highest in free energy of the top and the two sides, with no tunnelling, diffusion or count of equivalent paths. Where two fragments meet, a constant is per site, and is to be multiplied by both coverages. The adsorbate's atoms vibrate harmonically on a rigid slab, with imaginary modes and those under 50 cm⁻¹ raised to that, which understates the entropy of what is loosely bound.", "°C": [200, 300, 400], "forward": {"rev-vdW-DF2_zero_point_change_to_the_top_eV": -0.12, "rev-vdW-DF2_prefactor_over_the_top_at_300_°C_per_s": "9.2e+12", "log10_rate_constant_per_s": {"rev-vdW-DF2": [1.6, 3.6, 5.1], "r²SCAN+rVV10": [-1.0, 1.5, 3.2], "optB88-vdW": [1.6, 3.6, 5.0], "RPBE": [2.0, 4.0, 5.3], "range": [3.0, 2.5, 2.1], "range_without_RPBE": [2.6, 2.1, 1.9]}}, "backward": {"rev-vdW-DF2_zero_point_change_to_the_top_eV": -0.17, "rev-vdW-DF2_prefactor_over_the_top_at_300_°C_per_s": "1.5e+12", "log10_rate_constant_per_s": {"rev-vdW-DF2": [2.8, 4.5, 5.6], "r²SCAN+rVV10": [4.8, 6.1, 7.0], "optB88-vdW": [2.8, 4.5, 5.6], "RPBE": [2.6, 4.3, 5.5], "range": [2.2, 1.8, 1.5], "range_without_RPBE": [2.0, 1.6, 1.4]}}}, "in_rev-vdW-DF2": {"apart": {"NH2*": "N to 2 Co", "NH*": "N to 3 Co", "NH3*": "N to 1 Co", "N*": "N to 3 Co"}, "along_the_path": {"before": {"eV_against_the_top_on_the_structures_mesh": -1.15, "parting_N4–H5_Å": 1.03, "forming_N1–H5_Å": 4.07, "bonded": "N to 2 Co; N to 3 Co"}, "top": {"eV_against_the_top_on_the_structures_mesh": 0.0, "parting_N4–H5_Å": 1.17, "forming_N1–H5_Å": 1.54, "bonded": "N to 1 Co; N to 3 Co"}, "after": {"eV_against_the_top_on_the_structures_mesh": -1.09, "parting_N4–H5_Å": 2.41, "forming_N1–H5_Å": 1.03, "bonded": "N to 1 Co; N to 3 Co"}}, "at_the_top": {"bonds_to_the_slab_Å": {"N1–Co(s)": [1.95], "N4–Co(s)": [1.83, 1.83, 1.84]}, "own_bonds_Å": {"N1–H2": 1.03, "N1–H3": 1.03, "N4–H5": 1.17}, "bader_charge_e": -0.96, "bader_charges_e": {"N1": -1.06, "H2": 0.34, "H3": 0.34, "N4": -1.05, "H5": 0.47}, "work_function_eV": {"clean": 5.21, "with_it": 4.77}, "d_band_centre_of_the_bonded_atoms_when_clean_eV": -1.39, "moment_of_the_cell_μB": {"clean": 106.89, "with_it": 104.93}, "largest_move_of_a_slab_atom_Å": 0.2, "wavenumbers_cm-1": "1001i 120 248 351 414 421 507 628 678 696 1123 1479 1554 3334 3422", "structure_Å": "N1 0.00 0.00 2.10; H2 -0.71 -0.54 2.61; H3 0.11 0.89 2.60; N4 2.07 -1.20 1.11; H5 1.32 -0.76 1.90; Co(s) -0.34 0.20 0.19; Co(s) 0.89 -2.02 -0.01; Co(s) 3.42 -1.97 0.12; Co(s) 2.19 0.24 -0.01"}}, "run_times": ["a search for a fragment's poses with the learned potential PET-MAD (67 atoms): 68 s on 16 vCPUs (AMD EPYC).", "a search for a step's saddles with the learned potential PET-MAD (69 atoms): 1,389 s on 16 vCPUs (AMD EPYC 9755).", "rev-vdW-DF2 search for a saddle and its ends in our DFT code, with the learned potential PET-MAD choosing the steps (69 atoms): 1,405 s on 16 vCPUs (Intel Xeon 6975P-C).", "rev-vdW-DF2 relaxation of a slab in our DFT code (64 atoms): 82 s on 16 vCPUs (Intel Xeon).", "rev-vdW-DF2 single point on a slab in our DFT code, with a search for lower electronic states, 3 runs (64 to 69 atoms): 138 to 294 s each on 16 vCPUs (AMD EPYC 9755, Intel Xeon).", "r²SCAN+rVV10 single point on a slab in our DFT code, with a search for lower electronic states, 2 runs (64 to 69 atoms): 241 to 595 s each on 16 vCPUs (AMD EPYC, AMD EPYC 9755).", "optB88-vdW single point on a slab in our DFT code, with a search for lower electronic states, 2 runs (64 to 69 atoms): 277 to 301 s each on 16 vCPUs (AMD EPYC 9755, Intel Xeon).", "RPBE single point on a slab in our DFT code, with a search for lower electronic states, 2 runs (64 to 69 atoms): 124 to 268 s each on 16 vCPUs (AMD EPYC, AMD EPYC 9755).", "searches for saddles and their ends with a learned potential, and not DFT (69 atoms): 13 s on one shared H100.", "rev-vdW-DF2 force constants of an adsorbate by finite differences in our DFT code (69 atoms): 975 s on 16 vCPUs (AMD EPYC 9755)."]}